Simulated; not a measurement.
{"property": "core-level binding energies and their shifts (XPS)", "surface": "amorphous InGaZnO₄ with 6.9 OH per nm²", "species": "What this step leaves on the surface.", "step": "Co-reactant's ligand exchange, on amorphous InGaZnO₄ with 6.9 OH per nm²: first SiCl₄ binds at O–H and loses Cl as HCl; and in this step H₂O replaces the grafted group's Cl with OH, releasing HCl", "equation": "O–SiCl₃* + H₂O → O–SiCl₂(OH)* + HCl", "notation": "A star marks what is bound to the surface. The atoms before a grafted atom count the surface's hydrogens that its ligands have taken, and it may be bonded to more.", "molecules": ["SiCl₄, silicon tetrachloride", "H₂O, water", "HCl, hydrogen chloride"], "structure_from": "r²SCAN+rVV10 in our DFT code relaxed it, after a search with a learned potential. In that functional the step's energy is -0.50 eV, where a negative one is downhill. That doesn't show that the step occurs, and the product may have lower forms.", "series": ["Core levels after a step on several surfaces: first SiCl₄ binds at X–H and loses Cl as HCl; and in this step H₂O replaces the grafted group's Cl with OH, releasing HCl, changing the surface", "Core levels after a step on amorphous InGaZnO₄ with 6.9 OH per nm²: first MCl₄ binds at O–H and loses Cl as HCl; and in this step H₂O replaces the grafted group's Cl with OH, releasing HCl, changing the central atom M", "Core levels after a step on amorphous InGaZnO₄ with 6.9 OH per nm²: first SiL₄ binds at O–H and loses L as HL; and in this step H₂O replaces the grafted group's L with OH, releasing HL, changing the ligand L", "Core levels after a step on amorphous InGaZnO₄ with 6.9 OH per nm²: first a precursor of Si binds at O–H and loses Cl as HCl; and in this step H₂O replaces the grafted group's Cl with OH, releasing HCl, changing the rest of the precursor"], "slab": "The slab was cut from a glass that the learned potential PET-MAD-S 1.6 quenched from the melt, and that r²SCAN+rVV10 relaxed to zero stress. Its lower part is held, and carries three split water molecules. That potential placed the water, and annealed the slab, and r²SCAN+rVV10 then chose among several forms. Here its cell has 56 O, 12 Zn, 12 In, 12 Ga, 14 H, Si and 2 Cl in all, on 1.16 nm², which makes 0.86 of the added species per nm². This is one patch of 1.2 nm² of one glass, whose sites differ from each other and from other patches'. The clean face is metastable, as a rearranged form of a slab of 105 atoms lies about 0.4 eV lower in r²SCAN+rVV10.", "definition": "A binding energy is the energy that takes one electron out of that atom's core shell, with the other electrons relaxed and the nuclei held, as in the main line of an X-ray photoelectron spectrum (XPS). It counts from the clean face's vacuum level, with the substrate's own lines held where they are on the clean face, as spectra are aligned in practice. A measured spectrum counts from the sample's Fermi level, and so lies several eV lower, so it's the distances between the lines here, the substrate's included, that compare with one. A shift is this line less the other, so that a positive one is a higher binding energy. Its initial-state part is the change in the depth of the shell's Kohn–Sham level without a hole, and its final-state part is the rest, which is negative where the hole is better screened. Satellites, multiplets and vibrations are left out.", "method": "Plane-wave PAW DFT in VASP 6.6.1, in r²SCAN, HSE06 and PBEsol, all on that one structure, with a cutoff of 450 eV, real-space projectors, Gaussian smearing of 0.05 eV, the Γ point, and the Coulomb kernel cut off across the vacuum. The PAW files are O, Zn, In_d, Ga_d, H, Si_GW and Cl_GW. Each energy is the difference of two self-consistent total energies, with and without the hole (ΔSCF). The hole is spherical and has no spin, and the rest of the core is frozen. The runs have no spin. The electron leaves the slab. Our own classical correction turns the thin slab, with a hole in every cell, into a thick solid with one hole. It treats the hole as a charge in a layered dielectric (after Komsa and Pasquarello, Phys. Rev. Lett. 110, 095505, 2013), whose permittivity is the slab's own answer to a field in r²SCAN. With a hole the bands' fillings are held, with few or no empty bands, so VASP's warnings of too few bands and of their order are expected. The energy is minimised until a step gains under 3 meV, or for at most 16 steps (twice, if those still gain over 30), in PBEsol from the ground state's orbitals, and then in each other functional from the last one's. That aims at the state which grows out of the ground state, though where the hole pulls an empty level down, electrons can drift into it. Charges are Bader's, from critic2, and count the hole's own. They're only a rough guide to a shift, since a hole makes its atom's basin swell, and the border between two atoms of one element moves easily. So a species' gain of Bader electrons overstates what the hole draws from the slab, most of all where its atom is bonded to the surface. A bond here is a distance within about 0.4 Å of the sum of two covalent radii. For H that is 0.3 Å, so a line's fragment may be named without an H that bridges to the surface.", "scale": "The calculation gives only differences, so each functional is made to match one measured line of each element, which no shift depends on: Si 2p3/2 at 107.1 eV in SiH4 gas (our estimate from the 107.3 eV that Ozaki et al., 2016 give for Si 2p, which we take for the doublet's centre); Cl 2p3/2 at 207.39 eV in HCl gas (as given by Beach, 1985); O 1s at 539.9 eV in H2O gas (as given by Ozaki et al., 2016); Ga 2p3/2 at 1116.4 eV from the Fermi level in gallium (as given by the X-Ray Data Booklet), with HSE06 made to match r²SCAN on GaMe3 gas instead; In 3d5/2 at 443.9 eV from the Fermi level in indium (as given by the X-Ray Data Booklet), with HSE06 made to match r²SCAN on InMe3 gas instead; Zn 2p3/2 at 1021.8 eV from the Fermi level in zinc (as given by the X-Ray Data Booklet), with HSE06 made to match r²SCAN on ZnMe2 gas instead. ", "known_errors": "Our lab check was on OH, water and small molecules on oxides, half of them on TiO₂. r²SCAN missed 14 measured shifts between two lines of one element in one sample by 0.30 eV on average, or 11% of their mean size (HSE06 by 0.31 eV and PBEsol by 0.29 eV), and by 1.1 at most, and had the right sign in 14 of the 14 of 0.2 eV or more. It missed 4 distances between lines of unlike elements by 0.34 eV on average, or 0.16% (HSE06 by 0.26 eV and PBEsol by 0.53 eV), and by 0.5 at most. That met our own marks. It had no case like this one, with such a species on this sort of substrate, so these values' errors may be larger. The scale of Ga, In and Zn is set in a metallic crystal, and carries over to other materials less well. On such scales r²SCAN's binding energies of gases were off from measurements by -0.1 to +0.1 eV for Sn, -1.2 to -0.3 eV for Ti, -1.1 to -0.3 eV for Cr, +0.3 to +0.4 eV for Fe and +0.2 to +0.9 eV for Co (at most 0.3%), and no other element was tested. A distance between such a line and another element's has that error too, and shifts between like compounds should be surer. On the molecules by which we chose the PAW files, r²SCAN's shifts differed on average from those of all-electron PySCF, whose whole core relaxes, by 0.18 eV for Si (7%; 6 molecules; 0.11 eV in the final-state part alone), 0.09 eV for Cl (3%; 7 molecules; 0.03 eV in the final-state part alone), 0.03 eV for O (2%; 8 molecules; 0.05 eV in the final-state part alone), 0.04 eV for Ga (2%; 4 molecules; 0.29 eV in the final-state part alone), 0.04 eV for In (2%; 3 molecules; 0.08 eV in the final-state part alone) and 0.14 eV for Zn (6%; 3 molecules; 0.29 eV in the final-state part alone). In tests on a few insulators and semiconductors, a line moved by 0.03 eV on average and 0.16 at most with the holes twice as far apart, at the same coverage (21 holes, in PBEsol); by 0.03 eV on average and 0.10 at most with a thicker slab (9 holes, in PBEsol); by 0.01 eV on average and 0.08 at most with a finer k-mesh (15 holes, in PBEsol); by 0.03 eV on average and 0.13 at most with a cutoff of 600 eV and exact projectors (9 holes, in r²SCAN). Between our thin slabs of one compound, the distance of the substrate's own lines from each other varies by up to about 0.4 eV (0.7 in SrTiO₃). No shift of a surface species from a free molecule was checked against measurements, and such a one also has the error of the face's vacuum level. The lines are for this coverage, and include the field of the species in the other cells. In three PBEsol tests outside metals, a quarter of the coverage moved a line by 0.14 to 0.37 eV, or 14 to 27% of the species' change to the vacuum level. A line also depends on its structure: bonds 0.02 Å shorter moved one molecule's Hf 4f by 0.22 eV.", "substrate": {"about": "Its own lines are of a hole on one atom near the clean slab's middle, which is only 5 Å under its outermost atoms, moved by their initial-state shifts to the mean of that element's atoms there.", "binding_energy_eV": {"In 3d5/2": {"r²SCAN": 448.97, "HSE06": 449.05, "PBEsol": 448.82}, "Ga 2p3/2": {"r²SCAN": 1121.72, "HSE06": 1121.84, "PBEsol": 1121.49}, "Zn 2p3/2": {"r²SCAN": 1025.85, "HSE06": 1025.97, "PBEsol": 1025.75}, "O 1s": {"r²SCAN": 534.55, "HSE06": 534.54, "PBEsol": 534.64}}, "standard_deviation_of_those_atoms'_levels_in_r²SCAN_eV": {"In": 0.35, "Ga": 0.36, "Zn": 0.21, "O": 0.43}, "electronic_permittivity_in_the_slab's_middle_in_r²SCAN": 4.0, "change_of_the_vacuum_level_from_the_clean_face's_in_r²SCAN_eV": 0.43}, "lines": [{"line": "Si 2p3/2", "atom": "Si1", "which_is": "Si in Cl2HOSi, bonded to O and 2 Cl, and to O of the surface", "atoms_like_it_with_itself": 1, "bond_lengths_ang": {"O": [1.6], "Cl": [2.04, 2.09], "surface O": [1.59]}, "height_over_the_clean_face's_outermost_heavy_atom_ang": 0.6, "binding_energy_eV": {"r²SCAN": 107.58, "HSE06": 107.69, "PBEsol": 107.29}, "shifts": [{"from": "free SiCl4's Si bonded to 4 Cl", "eV": {"r²SCAN": -2.62, "HSE06": -2.59, "PBEsol": -2.69}, "initial-state_part_in_r²SCAN_eV": -1.93, "final-state_part_in_r²SCAN_eV": -0.69}], "in_r²SCAN": {"bader_charge_without_and_with_the_hole_e": [3.07, 2.91], "species'_gain_of_bader_electrons_with_the_hole": 0.31, "correction_for_the_hole's_images_already_included_eV": 2.95}}, {"line": "Cl 2p3/2", "atom": "Cl2", "which_is": "Cl in Cl2HOSi, bonded to Si", "atoms_like_it_with_itself": 2, "bond_lengths_ang": {"Si": [2.04]}, "height_over_the_clean_face's_outermost_heavy_atom_ang": 1.7, "binding_energy_eV": {"r²SCAN": 205.03, "HSE06": 205.08, "PBEsol": 204.94}, "shifts": [{"from": "free SiCl4's Cl bonded to Si", "eV": {"r²SCAN": -1.69, "HSE06": -1.64, "PBEsol": -1.75}, "initial-state_part_in_r²SCAN_eV": -0.86, "final-state_part_in_r²SCAN_eV": -0.83}], "in_r²SCAN": {"bader_charge_without_and_with_the_hole_e": [-0.76, 0.04], "species'_gain_of_bader_electrons_with_the_hole": 0.13, "correction_for_the_hole's_images_already_included_eV": 3.1}}, {"line": "O 1s", "atom": "O3", "which_is": "O in Cl2HOSi, bonded to H and Si", "atoms_like_it_with_itself": 1, "bond_lengths_ang": {"H": [1.0], "Si": [1.6]}, "hydrogen_bonds": ["donated to O, 1.64 Å from the H"], "height_over_the_clean_face's_outermost_heavy_atom_ang": 1.2, "binding_energy_eV": {"r²SCAN": 536.84, "HSE06": 536.87, "PBEsol": 536.77}, "shifts": [{"from": "the substrate's own line", "eV": {"r²SCAN": 2.3, "HSE06": 2.33, "PBEsol": 2.12}, "initial-state_part_in_r²SCAN_eV": 0.35, "final-state_part_in_r²SCAN_eV": 1.95}, {"from": "free H2O's O bonded to 2 H", "eV": {"r²SCAN": -3.05, "HSE06": -3.03, "PBEsol": -3.13}, "initial-state_part_in_r²SCAN_eV": -0.49, "final-state_part_in_r²SCAN_eV": -2.56}], "in_r²SCAN": {"bader_charge_without_and_with_the_hole_e": [-1.49, -0.84], "species'_gain_of_bader_electrons_with_the_hole": 0.17, "correction_for_the_hole's_images_already_included_eV": 3.0}}, {"line": "O 1s", "atom": "O4", "which_is": "surface O bonded to Ga, and to Si of the species", "atoms_like_it_with_itself": 1, "bond_lengths_ang": {"Ga": [1.8], "species Si": [1.59]}, "height_over_the_clean_face's_outermost_heavy_atom_ang": 0.4, "binding_energy_eV": {"r²SCAN": 536.28, "HSE06": 536.31, "PBEsol": 536.27}, "shifts": [{"from": "the substrate's own line", "eV": {"r²SCAN": 1.74, "HSE06": 1.78, "PBEsol": 1.63}, "initial-state_part_in_r²SCAN_eV": 0.48, "final-state_part_in_r²SCAN_eV": 1.26}], "in_r²SCAN": {"bader_charge_without_and_with_the_hole_e": [-1.47, -0.83], "correction_for_the_hole's_images_already_included_eV": 2.9}}], "agreement_of_the_functionals": {"shifts_whose_sign_they_agree_on": 5, "shifts_whose_sign_they_disagree_on": 0, "their_mean_span": "0.13 eV, or 6% of the shifts' mean size"}, "clean_face's_top_atoms'_binding_energies_in_r²SCAN_eV": ["O bonded to H, Ga and In, 2.7 Å deep: 535.99", "O bonded to H, Ga and In, 0.3 Å deep: 537.20", "O bonded to H and Ga, 0.0 Å deep: 536.09", "O bonded to H and Ga, 0.4 Å deep: 536.46", "O bonded to H and 2 Zn, 1.8 Å deep: 536.45", "O bonded to H, In and Zn, 0.5 Å deep: 535.83"], "structure": {"about": "In Å, with z along the outward normal. The atoms with lines are numbered, and the rest of the species and the slab's nearest atoms follow.", "cell_ang": [[10.829, 0.0, 0.0], [0.318, 10.751, 0.0], [0.0, 0.0, 24.0]], "atoms": ["Si1 0.00 0.00 0.00", "Cl2 -0.91 -1.47 1.09", "O3 -0.39 1.41 0.63", "O4 1.55 -0.35 -0.15", "Cl -0.84 -0.11 -1.91", "H -0.28 2.21 0.05", "O -0.11 3.34 -1.14", "Ga 2.70 0.20 -1.43", "H -0.23 4.26 -0.91", "H -2.07 -2.39 -1.14", "H -2.54 2.58 -1.53", "Ga 1.10 3.09 -2.50", "O 3.26 -1.17 -2.55", "O -1.64 -1.61 -4.49", "O 2.40 1.83 -2.21", "Ga -1.13 -2.91 -3.32", "O 4.52 0.54 -1.12", "O -2.22 -3.07 -1.81", "O 0.16 2.35 -3.90", "Zn -1.76 2.46 -3.92", "O -3.00 2.53 -2.38", "H -4.02 1.14 -2.85"]}, "run_times": ["the ground state of a slab in VASP, in PBEsol and then r²SCAN and then HSE06, with its answer to a field (109 atoms): 1,512 s on 16 vCPUs (AMD EPYC).", "a core hole of a slab in VASP, in PBEsol and then r²SCAN and then HSE06, 4 runs (109 atoms): 819 to 1,231 s each on 16 vCPUs (AMD EPYC, Intel Xeon)."]}